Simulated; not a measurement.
{"formula": "Cs2NpBr5Cl", "space_group": "I4mm", "property": "relaxed structure and formation energy", "method": {"name": "r²SCAN+rVV10", "program": "dft", "known_error": "On compounds of Pa to Cm in our tests, with or without rVV10, it missed over 50 measured formation enthalpies by 0.07 to 0.08 eV per atom and 147 volumes by 2.2% on average."}, "notes": ["A learned potential took the relaxation's first steps, and DFT finished it. No distortion of lower symmetry was looked for, except any that an order of spins or orbitals brings, so the crystal may be unstable against one.", "The values with spin–orbit coupling rest on a further run, with no atom moved and the spins started along c. All the others leave it out. With Pa to Cm we haven't tested the coupling's effect on the formation energy against measurement, and it can differ much between functionals and between programs.", "The hull is built from a list of measured and predicted phases of these elements, in the same method. Most of those were relaxed by a learned potential and then loosely by DFT, which in a few left the potential's cell as it was.", "In our tests the cohesive energies of Th to Cm missed by up to 1 eV per atom.", "A label such as Br1 counts that element's sites, in the structure's order.", "The formation energy is relative to bcc Cs, α-Np, solid Br₂ and Cl₂ molecules.", "Our list of phases has no other structure of this formula, so none was compared.", "A partly filled 5f shell has several states in r²SCAN, and a calculation can end in one that is up to 0.1 eV per atom above the lowest, with another gap and another ranking of the magnetic orders.", "The moments on neptunium are the spins alone, without the orbital moment, which opposes the spin and is usually as large or larger. The real moments on neptunium, and their order, may be quite different, or they may vanish.", "Neptunium has no stable isotope, so this crystal is radioactive.", "Its gap is called direct or indirect in the zone of the magnetic cell, which is twice as large as the crystal's primitive cell and folds its bands. r²SCAN puts the filled 5f levels of neptunium too high and the empty ones too low, so the real gap may be much wider than r²SCAN's, as it was by 1.5 to 2 eV in our tests of three dioxides.", "With spin–orbit coupling a gap in r²SCAN+rVV10 is usually too narrow, so it needn't be nearer the real one than the gap without.", "r²SCAN+rVV10 can choose the wrong magnetic order, or give one to a crystal that really has none."], "values": {"formation_energy_eV_per_atom": -2.014, "energy_above_hull_meV_per_atom": 3, "cohesive_energy_eV_per_atom": 3.7, "band_gap_eV": 1.76, "gap_is_direct": true, "least_direct_gap_eV": 1.76, "density_g_per_cm3": 4.8, "volume_Å3_per_atom": 36.03, "magnetic_order": "antiferromagnetic", "kind_of_order_is_decided_in_this_method": true, "net_moment_μB_per_formula_unit": 0.0, "formation_energy_with_spin_orbit_eV_per_atom": -2.01, "band_gap_with_spin_orbit_eV": 1.6, "dimensions_of_bonding": 3, "is_polar": true, "nearest_neighbours_Å": {"Np–Cl": 2.59, "Np–Br": 2.76, "Cs–Br": 3.85}, "neighbours": {"Cs": "10 Br (4 at 3.85, 4 at 3.86 and 2 at 3.87 Å) and 2 Cl at 3.87 Å [CsBr₁₀Cl₂ cuboctahedron]", "Np": "1 Cl at 2.59 Å and 5 Br at 2.76 Å [NpClBr₅ octahedron]", "Br1": "1 Np at 2.76 Å and 4 Cs at 3.87 Å", "Br2": "1 Np at 2.76 Å and 4 Cs (2 at 3.85 and 2 at 3.86 Å)", "Cl": "1 Np at 2.59 Å and 4 Cs at 3.87 Å"}, "lowest_mixture_of_other_formulas": [{"formula": "Cs2NpBr6", "space_group": "Fm-3m", "share_of_atoms": 0.833, "formation_energy_eV_per_atom": -1.94, "structure_is_from": "the Materials Project"}, {"formula": "Cs2NpCl6", "space_group": "P-3m1", "share_of_atoms": 0.167, "formation_energy_eV_per_atom": -2.399, "structure_is_by_analogy": true}], "energy_above_that_mixture_meV_per_atom": 3}, "structure": {"cell": {"a": 7.731, "c": 10.853}, "sites": [["Cs", "4b", 0, 0.5, 0], ["Np", "2a", 0, 0, 0.2479], ["Br", "2a", 0, 0, 0.5019], ["Br", "8c", 0.2524, 0.2524, 0.2506], ["Cl", "2a", 0, 0, 0.0092]], "relaxed_in": "r²SCAN+rVV10", "before_relaxation": {"source": "a calculated one from the Alexandria database", "space_group": "I4mm", "cell": {"a": 8.049, "c": 11.288}, "sites": [["Cs", "4b", 0, 0.5, 0], ["Np", "2a", 0, 0, 0.2487], ["Br", "2a", 0, 0, 0.4947], ["Br", "8c", 0.2442, 0.2442, 0.2503], ["Cl", "2a", 0, 0, 0.0188]]}}, "notes_on_the_results": {"notes": ["The spins lie 7.7 Å or more apart and hardly couple, so they would be paramagnetic at all but the lowest temperatures."]}, "run_times": {"relaxation_and_ground_state": ["The learned potential PET-OMat, first guess at the structure, which DFT may not use (9 atoms): 10 s on 4 vCPUs (AMD EPYC).", "r²SCAN+rVV10 single point, 6 runs: from 11 s (9 atoms, 3×3×3 k-mesh, light settings) to 40 s (9 atoms, 3×3×3 k-mesh, spin-polarised) on 4 vCPUs, summing to 2.5 min.", "r²SCAN+rVV10 relaxation (9 atoms, 3×3×3 k-mesh, spin-polarised, 10 steps): 3.5 min on 4 vCPUs (Intel Xeon).", "r²SCAN+rVV10 relaxation, 3 runs (spin-polarised, 2 steps): from 26 s (9 atoms, 5×5×5 k-mesh) to 48 s (9 atoms, 128 k-points) on 16 vCPUs, summing to 1.9 min.", "r²SCAN+rVV10 single point with band energies, 3 runs (18 atoms, spin-polarised): from 33 s (16 k-points, bands at 11 k-points) to 2.1 min (64 k-points, bands at 42 k-points) on 16 vCPUs (Intel Xeon), summing to 4.2 min.", "r²SCAN+rVV10+SOC single point with band energies, 2 runs (18 atoms, 16 k-points): 3.0 min (bands at 11 k-points) and 25 min (with a search for the band edges over many further k-points) on 16 vCPUs (Intel Xeon).", "Together these used 9.5 vCPU-hours."]}}